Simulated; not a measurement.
{"formula": "Tm3B5O12", "space_group": "Pmna", "property": "point defect", "of": {"defect": "Zr on Tm's site", "site": ["Tm", "4e", 0.1323, 0, 0]}, "method": {"name": "HSE06 supercell at one k-point, with the atoms held where r²SCAN left them after a search in PBEsol, and corrected for its size, with a higher spin's energy counted from its closed shell's by a second code", "program": "VASP 6.6.1, with our DFT code for the band gap and the permittivities, our DFT code for the energy of a higher spin against its closed shell, and pydefect 0.10.1 for the correction", "known_error": "Twenty donors' levels were 0.13 eV from measured ones on average, but the eight deeper than 0.1 eV were 0.3 off and the worst 1.2. None of those checks against measurement had a state whose energy was counted from its closed shell's by a second code, as one is here."}, "notes": ["Charges from +1 to −1 were calculated, in a supercell of 160 atoms whose images lie 9.1 Å apart. There, at one mean-value k-point, away from Γ, VASP relaxed nine defect structures with PBEsol, and then, with r²SCAN, the best at each charge that the defect held. A relaxation stops, often at its first step in the second functional, once it is predicted to gain under 4 meV more in the first or 8 meV in the second, and that gain is counted. One that runs out of steps may have up to 50 meV left. The size correction (after Kumagai and Oba) uses a static permittivity of 9.5 to 9.9 by axis. Of two sites it is on the one that is lowest at a charge of +1, by 0.24 eV in PBEsol. Its other charges were started only there, and on another site its levels may differ.", "Where Zr has a partly filled d or f shell, its levels are less sure, since its structures and spins are r²SCAN's, and a hybrid too can misplace such a shell.", "The remaining notes are on the crystal's structure and ground state.", "The measured crystal that matches it was made under high pressure, and may be only metastable at normal pressure.", "Tm is calculated as trivalent, with its 4f electrons held in the core, so their moment and levels are left out. Its PAW file is pslibrary's, regenerated with an added f projector that was set by agreement with VASP.", "The gap in r²SCAN is usually too narrow, but the 4f levels that are left out, above all Pr's and Tb's, can really lie inside a wide gap, and make the real one narrower still."], "caution": "Some of these results are doubtful; see the notes after them.", "values": {"host_band_gap_eV": 7.17, "stable_charges": [1, 0, -1], "transition_levels": [{"charges": "+1/0", "above_valence_band_eV": 4.83, "below_conduction_band_eV": 2.34}, {"charges": "0/-1", "above_valence_band_eV": 7.01, "below_conduction_band_eV": 0.16}]}, "structure": {"cell": {"a": 12.738, "b": 4.569, "c": 12.42}, "sites": [["Tm", "4e", 0.1323, 0, 0], ["Tm", "8i", 0.1354, -0.0019, 0.3065], ["B", "4f", 0.3384, 0.5, 0], ["B", "4h", 0, 0.4567, 0.6263], ["B", "4h", 0, 0.4626, 0.8506], ["B", "8i", 0.2019, 0.4678, 0.1509], ["O", "4g", 0.25, 0.3402, 0.25], ["O", "4h", 0, 0.2417, 0.9301], ["O", "4h", 0, 0.2399, 0.3602], ["O", "4h", 0, 0.3034, 0.7386], ["O", "8i", 0.095, 0.3392, 0.1452], ["O", "8i", 0.0959, 0.3346, 0.5743], ["O", "8i", 0.2042, 0.2212, 0.8483], ["O", "8i", 0.2332, 0.3085, 0.4356]], "relaxed_in": "r²SCAN", "starting_structure": "a measured one from the Crystallography Open Database"}, "ground_state": {"method": "r²SCAN", "program": "our DFT code", "energy_above_hull_meV_per_atom": 5, "magnetic_order_without_4f_moments": "none"}, "notes_on_the_results": {"notes": ["VASP then ran HSE06 on three of the defect's structures and on the perfect cell, with the atoms held. Those are the states that were stable in r²SCAN or might become so, and the hybrid hasn't tested any other charge. The valence-band top is the perfect cell's highest level, moved by r²SCAN's step from its k-point to the true top, and the gap of 7.2 eV is HSE06's by our DFT code. The 4f electrons of Tm are held in the core, so any band edge, level or trapping that they would bring is left out.", "As the Fermi level rises through the gap, the defect's charge goes from +1 to 0, then −1. (+1/0) lies 4.83 eV above the valence-band top and 2.34 eV below the conduction-band bottom. (0/−1) lies 7.01 eV above the valence-band top and 0.16 eV below the conduction-band bottom.", "At a charge of +1, it has 8 O at 2.08 to 2.37 Å, where Tm had 8 O at 2.19 to 2.42 Å. At a charge of 0, with one unpaired electron and 95% of the atoms' spin on one Zr, it has 8 O at 2.19 to 2.42 Å, where Tm had 8 O at 2.19 to 2.42 Å. At a charge of −1, with two unpaired electrons and 66% of the atoms' spin on one Zr, it has 8 O at 2.23 to 2.48 Å, where Tm had 8 O at 2.19 to 2.42 Å.", "Where a closed shell's last filled and first empty orbitals lay close in energy and were at least partly localised, our DFT code relaxed it in r²SCAN both without spin and as a triplet. For the charge of −1, where they lay 0.27 eV apart, the triplet was then relaxed in VASP too, and there it lies 0.13 eV lower than the closed shell, and so takes its place. So the spin at −1 is unsure in r²SCAN. Our DFT code then ran HSE06 on both spins, each held at its own structure in r²SCAN. The higher spin's energy is VASP's for the closed shell plus our DFT code's difference, and its atoms' spins are our DFT code's, by Hirshfeld's partition. In HSE06 the triplet at −1 is 0.19 eV lower than the closed shell, and takes its place. No state with opposed spins and no net moment was sought.", "Each charge's spin was chosen in PBEsol, unless a triplet was run as above, and at a k-point that splits degenerate levels, so a higher one may be the true one. Only the nearest neighbours are listed, so longer bonds may be left out.", "In the study in r²SCAN, the last electron at a charge of −1 is bound hardly more deeply, if at all, than one that traps itself in the perfect crystal, which gains 0.36 eV with its self-interaction avoided. So it may belong or pass to the host, and that charge may not be stable. HSE06 often makes so wide a gap too narrow, by a few tenths of an eV or, in the widest, by over 2 eV, so levels may lie further from one edge or both than is given, and one just inside the true gap may be missed."]}, "run_times": {"this_property": ["Our DFT code, r²SCAN single point (80 atoms, 12 k-points): 53 s on 16 vCPUs (Intel Xeon).", "Our DFT code, HSE06 single point with band energies (80 atoms, 8 k-points, bands at 2 k-points): 10 min on 32 vCPUs (Intel Xeon).", "Our DFT code, r²SCAN single point with band energies (80 atoms, 32 k-points, bands at 4 k-points): 40 s on 16 vCPUs (Intel Xeon).", "Our DFT code, r²SCAN DFPT Γ-point phonons, permittivity and Born charges with their ground state (80 atoms, 12 k-points): 76 min on 16 vCPUs (Intel Xeon).", "pydefect, finite-size charge corrections, 14 runs: 3 to 5 s each on 4 vCPUs, summing to 49 s.", "Our DFT code, r²SCAN relaxation of a supercell's atoms, to compare its spins, 2 runs (160 atoms, 1 k-point): 2.8 min (3 steps) and 9.8 min (spin-polarised, 5 steps) on 4 vCPUs (Intel Xeon).", "Our DFT code, HSE06 single point of a supercell, to compare its spins, 2 runs (160 atoms, 1 k-point): 8.1 min and 18 min (spin-polarised) on 4 vCPUs (Intel Xeon).", "Its runs, timed or not, include those on the perfect crystal, and the semilocal search for the defect's structures."]}}